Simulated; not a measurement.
{"formula": "BiTi2TaO8", "space_group": "C2/m", "property": "electric field gradients and quadrupole couplings", "method": {"name": "r²SCAN", "program": "dft", "known_error": "In our tests on 74 crystals, 83 quadrupole couplings of various elements lay typically 10% from the measured ones, and within 25% four times in five, though small ones can be far off."}, "notes": ["The gradients are for atoms at rest. Vzz is the tensor's principal value of largest size. A coupling is the size of eQVzz/h, for the isotope's tabulated quadrupole moment Q (Stone, IAEA, INDC(NDS)-0833, 2021, and for Bi arXiv:2503.19488). A site's number counts its element's sites in the structure's order. The gradients are calculated with harder PAW data than usual, which can change the gradients at elements other than Bi by about a tenth.", "Spin–orbit coupling is left out, which can move the gradients at and beside Bi and Ta. In our tests it moved some heavy elements' by next to nothing, and Bi's in Bi₂Se₃ by over half."], "caution": "Some of these results are doubtful; see the notes after them.", "values": {"sites": {"Bi": {"Vzz_1e21_V_per_m2": -14.0, "asymmetry": 0.04, "Vzz_axis": "at 40° to its shortest bond (to O)", "isotope": "209Bi", "quadrupole_coupling_size_MHz": 143, "highest_NQR_line_MHz": 23.8}, "Ti": {"Vzz_1e21_V_per_m2": 6.93, "asymmetry": 0.22, "isotope": "49Ti", "quadrupole_coupling_size_MHz": 41.4, "highest_NQR_line_MHz": 8.83}, "Ta": {"Vzz_1e21_V_per_m2": -10.7, "asymmetry": 0.38, "isotope": "181Ta", "quadrupole_coupling_size_MHz": 823, "highest_NQR_line_MHz": 174}, "O1": {"Vzz_1e21_V_per_m2": -2.66, "asymmetry": 0.26, "isotope": "17O", "quadrupole_coupling_size_MHz": 1.65, "highest_NQR_line_MHz": 0.487}, "O2": {"Vzz_1e21_V_per_m2": -2.23, "asymmetry": 0.82, "isotope": "17O", "quadrupole_coupling_size_MHz": 1.38, "highest_NQR_line_MHz": 0.376}, "O3": {"Vzz_1e21_V_per_m2": -3.98, "asymmetry": 0.59, "isotope": "17O", "quadrupole_coupling_size_MHz": 2.46, "highest_NQR_line_MHz": 0.697}}}, "structure": {"cell": {"a": 7.212, "b": 6.452, "c": 6.64, "beta": 96.25}, "sites": [["Bi", "2a", 0, 0, 0], ["Ti", "4i", 0.4474, 0, 0.7638], ["Ta", "2c", 0, 0, 0.5], ["O", "4i", 0.2749, 0, 0.5401], ["O", "4i", 0.3258, 0, 0.9872], ["O", "8j", -0.0022, 0.2131, 0.2819]], "relaxed_in": "r²SCAN", "starting_structure": "a calculated one from the Alexandria database"}, "ground_state": {"method": "r²SCAN", "program": "dft", "energy_above_hull_meV_per_atom": 114, "magnetic_order": "none"}, "notes_on_the_results": {"notes": ["By Löwdin's projections, Bi's p orbital along the axis of Vzz holds 0.51 electrons, and the two across it 0.49 each on average. These counts move charge from anions to cations, so they compare only between sites with like neighbours, and to about 0.03 electron. In our tests an imbalance of under 0.2 electron followed the gradient poorly.", "Where the asymmetry is near 1, Vzz's sign and axis say little.", "The remaining notes are on the crystal's structure and ground state.", "Without spin–orbit coupling, a wide gap in r²SCAN of an oxide of Bi is typically within about 10% of the measured edge of absorption."]}, "run_times": {"this_property": ["r²SCAN single point with electric field gradients (12 atoms, 256 k-points, 800 eV cutoff): 40 s on 4 vCPUs (AMD EPYC).", "r²SCAN single point (12 atoms, 256 k-points): 22 s on 4 vCPUs (AMD EPYC).", "Together these used 4.1 vCPU-minutes."]}}